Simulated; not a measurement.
{"formula": "Al2WO6", "space_group": "P4_2/mnm", "property": "band gap under pressure", "method": {"name": "r²SCAN, from cells of slightly less and more volume with the shape and atoms relaxed, at 0 K", "program": "dft", "known_error": "In our tests of r²SCAN on nine mostly stiff crystals without moments, the gap's dE/d ln V was on average 1.0 eV from the measured one and its dE/dP 7 meV per GPa, though a soft crystal's error per GPa can be many times that."}, "notes": ["The slopes leave out spin–orbit coupling, which can change them.", "The remaining notes are on the crystal's structure and ground state.", "The gap in r²SCAN is typically 20 to 30% too narrow, by our tests."], "caution": "Some of these results are doubtful; see the notes after them.", "structure": {"cell": {"a": 4.486, "c": 8.604}, "sites": [["Al", "4e", 0, 0, 0.3359], ["W", "2a", 0, 0, 0], ["O", "4f", 0.3048, 0.3048, 0], ["O", "8j", 0.3017, 0.3017, 0.3338]], "relaxed_in": "r²SCAN", "starting_structure": "a calculated one from the Alexandria database"}, "values": {"gap_slope_with_pressure_meV_per_GPa": 0.1, "gap_slope_with_log_volume_eV": -0.02, "least_direct_gap_slope_with_log_volume_eV": -0.02, "hydrostatic_bulk_modulus_GPa": 240}, "ground_state": {"method": "r²SCAN", "program": "dft", "energy_above_hull_meV_per_atom": 13, "band_gap_eV": 2.01, "band_gap_with_spin_orbit_eV": 2.0, "magnetic_order": "none"}, "notes_on_the_results": {"notes": ["With 2% less and more volume (steps of 0.02 in ln V), and the shape and atoms relaxed, the pressure changes by +5.01 and −4.57 GPa, which is a bulk modulus of 240 GPa. Each 1% of volume changes a by 0.38% and c by 0.25%.", "The r²SCAN gap changes by 0 meV when squeezed and by 0 meV when stretched, so dE/d ln V is −0.02 eV and dE/dP is 0.1 meV per GPa.", "The gap stays direct, so the least direct gap has nearly the same slope.", "A slope of under 1 eV in the volume is within the method's error, so even its sign is unsure."]}, "run_times": {"this_property": ["r²SCAN relaxation in a fixed cell, 5 runs (18 atoms, 216 k-points): from 4 s (1 step) to 13 s (5 steps) on 16 vCPUs (AMD EPYC), summing to 40 s.", "r²SCAN single point with band energies, 3 runs (18 atoms, 75 k-points, bands at 30 k-points): 9 s each on 4 vCPUs (AMD EPYC), summing to 27 s.", "Together these used 12 vCPU-minutes."]}}